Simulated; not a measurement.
{"formula": "Zn3(PO4)2", "space_group": "P2_1/c", "property": "vacancy", "of": {"defect": "O vacancy", "site": ["O", "4e", 0.1923, 0.5794, 0.1411], "charge": 0}, "method": {"name": "r²SCAN supercell, relaxed in a fixed cell", "program": "dft", "known_error": "In 25 pure metals the vacancy's energy was 0.3 eV from the measured one on average and up to 1.1 eV off, and O's in twelve oxides 0.8 eV and up to 1.9; no alloy or metallic compound was checked, and of magnetic compounds only two oxides, whose O vacancies were 0.3 and 0.9 eV too high."}, "notes": ["It is in a supercell of 104 atoms that repeats every 11.3 Å.", "In the compound the chemical potential of O is at most its element's, and wherever it is lower, the vacancy costs less by as much.", "Only the neutral defect was calculated, though in a crystal with a gap a charged one may cost less.", "An element's sites are numbered in the order in which the structure lists them.", "The remaining notes are on the crystal's structure and ground state.", "The gap in r²SCAN is typically 20 to 30% too narrow, by our tests."], "values": {"formation_energy_with_its_atom_put_in_its_element_eV": 4.26, "the_same_with_no_atom_moved_eV": 5.36, "element_as": "O₂ molecules", "change_of_net_moment_muB": 0.0}, "structure": {"cell": {"a": 5.042, "b": 8.426, "c": 8.656, "beta": 119.97}, "sites": [["Zn", "2a", 0, 0, 0], ["Zn", "4e", 0.0419, 0.1386, 0.6187], ["P", "4e", 0.3367, 0.6912, 0.3046], ["O", "4e", 0.184, 0.6425, 0.7487], ["O", "4e", 0.1923, 0.5794, 0.1411], ["O", "4e", 0.2753, 0.6315, 0.4503], ["O", "4e", 0.3167, 0.1976, 0.1261]], "relaxed_in": "r²SCAN", "starting_structure": "a calculated one from the Materials Project"}, "ground_state": {"method": "r²SCAN", "program": "dft", "energy_above_hull_meV_per_atom": 0, "magnetic_order": "none"}, "notes_on_the_results": {"notes": ["Of the sites that DFT relaxed, the cheapest is O2.", "Relaxing moves the nearest atom, P, by 0.24 Å inwards. The distances that shorten by 0.4 Å or more, to under 3.6 Å, are 1 P–Zn from 3.18 to 2.36 Å, 1 O–Zn from 3.60 to 2.12 Å, 1 Zn–Zn from 3.61 to 3.16 Å, 1 P–Zn from 4.39 to 3.12 Å, 1 O–Zn from 3.38 to 2.68 Å, 1 Zn–Zn from 4.43 to 3.53 Å and 5 more, which may include new bonds. One further Zn atom moves by 1.2 Å.", "The crystal's gap in r²SCAN is 4.30 eV, and the vacancy leaves 2.0 electrons in it, about 0.5 eV above the valence band.", "A learned potential (PET-OMat) gave DFT its first guesses, and found no other low minimum by pushing the atoms around this vacancy. From the undistorted crystal, DFT reached the same energy. Also relaxed: O4, 0.06 eV higher (its largest move is Zn's 0.53 Å, its shortest new contact is P–Zn at 2.43 Å and its highest filled level lies about 0.4 eV above the valence band); O1, 0.24 eV higher (its largest move is O's 0.43 Å, its shortest new contact is P–Zn at 2.31 Å and its highest filled level lies about 0.7 eV above the valence band); O3, 0.37 eV higher (its largest move is P's 0.35 Å, its shortest new contact is P–Zn at 2.80 Å and its highest filled level lies about 0.8 eV above the valence band)."]}, "run_times": {"this_property": ["The learned potential PET-OMat, relaxations of a supercell with a vacancy (103 atoms, 4 defect positions): 5.3 min on 16 vCPUs (AMD EPYC).", "r²SCAN relaxation in a fixed cell, 9 runs (9 k-points): from 44 s (103 atoms, 5 steps) to 2.3 min (103 atoms, 12 steps) on 16 vCPUs (AMD EPYC), summing to 10 min.", "r²SCAN single point, 23 runs: from 9 s (26 atoms, 72 k-points) to 68 s (103 atoms, 9 k-points, spin-polarised) on 16 vCPUs (AMD EPYC), summing to 19 min.", "r²SCAN single point (26 atoms, 36 k-points): 12 s on 4 vCPUs (AMD EPYC).", "Together these used 9.3 vCPU-hours.", "Its runs, timed or not, include those on the perfect crystal, but not any shared ones behind its element's energy."]}}